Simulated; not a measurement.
{"formula": "Pd7AgSe2", "space_group": "I4/mmm", "property": "plasma frequency and Fermi velocity", "method": {"name": "r²SCAN", "program": "The DFT code and BoltzTraP2 26.3.1", "known_error": "In our tests on 28 metals, its plasma frequencies missed the measured ones by 13% in the median and were mostly too high, most of all in the magnets Fe and FeSn, at 1.7 and 2.6 times the measured."}, "notes": ["BoltzTraP2 interpolated the bands from 302 irreducible k-points. The sums over the Fermi surface are at 300 K, without spin–orbit coupling. The plasma frequency is Drude's, unscreened. All electrons are taken to have one mean free path λ, which isn't calculated. Correlations that make electrons heavier are left out."], "structure": {"cell": {"a": 4.028, "c": 20.608}, "sites": [["Pd", "2a", 0, 0, 0], ["Pd", "4d", 0, 0.5, 0.25], ["Pd", "8g", 0, 0.5, 0.0963], ["Ag", "2b", 0, 0, 0.5], ["Se", "4e", 0, 0, 0.1691]], "relaxed_in": "r²SCAN", "starting_structure": "a calculated one from the Alexandria database"}, "values": {"plasma_frequency_eV": 3.81, "rms_fermi_velocity_1e5_m_per_s": 3.69, "resistivity_times_mean_free_path_1e-16_ohm_m2": 15.3, "lowest_plasma_frequency_eV": 3.39, "highest_plasma_frequency_eV": 4.53, "resistivity_times_mean_free_path_along_best_axis_1e-16_ohm_m2": 13.3, "resistivity_times_mean_free_path_along_worst_axis_1e-16_ohm_m2": 16.5}, "ground_state": {"method": "r²SCAN", "program": "dft", "energy_above_hull_meV_per_atom": 62, "magnetic_order": "none"}, "notes_on_the_results": {"notes": ["The plasma frequency is 3.39 eV in the ab plane and 4.53 along c, with a root mean square of 3.81. On their own k-mesh, these sums have 0.68 states per eV and atom at the Fermi level.", "The resistivity times λ is 16.5 × 10⁻¹⁶ Ω m² in the ab plane and 13.3 along c, with a harmonic mean of 15.3."]}, "run_times": {"this_property": ["r²SCAN single point with band energies (10 atoms, 256 k-points, bands at 60 k-points): 33 s on 4 vCPUs (Intel Xeon).", "r²SCAN single point with band energies, 4 runs (10 atoms, 256 k-points): from 10 s (bands at 157 k-points) to 46 s (bands at 320 k-points) on 16 vCPUs, summing to 90 s.", "BoltzTraP2, band interpolation and Boltzmann transport, 3 runs (10 atoms, 6 bands): from 4 s (60 irreducible k-points) to 5 s (302 irreducible k-points) on 4 vCPUs (Intel Xeon), summing to 14 s.", "Together these used 27 vCPU-minutes."]}}